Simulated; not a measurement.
{"step": "TiCpCl* → TiCl* + (Cp)*", "abbreviations": {"Cp": "cyclopentadienyl, C5H5"}, "face": "TiSi(210)", "about": "Part of a network of reactions for the thermal atomic layer deposition of TiSi on itself. The slab was cut from the crystal at rev-vdW-DF2's lattice (a = 6.520, b = 3.632, c = 4.994 Å), and is 8.2 Å thick, with its lowest 56% of atoms held and Si outermost. In rev-vdW-DF2 it had the lowest surface energy of 38 endings of 9 low-index faces that aren't polar, each in its smallest cell, at chemical potentials midway between those of the film's equilibria with its two neighbouring solids. In rev-vdW-DF2's tests of this slab with Cl, CO and an adatom, a finer k-mesh than the energies' moved an energy of adsorption by up to 0.005 eV (0.3%), a wider cell (where the site was the same) by 0.006 eV (0.4%), and more held layers by 0.03 eV (1.6%), where the percentages are of those energies' mean size.", "method": "Plane-wave PAW DFT in our DFT code. rev-vdW-DF2 made the structures and vibrations, from starts that learned potentials proposed, and r²SCAN+rVV10, optB88-vdW and RPBE are single points on those structures. optB88-vdW is close kin to rev-vdW-DF2, so their agreement shows little, and RPBE has no dispersion, so it binds large fragments too weakly. A star marks what is adsorbed. Each fragment is alone in its cell on a clean face, where a film that grows is crowded and rough. Energies are electronic, with no zero-point energy unless they say so. The slab is Ti32Si32, with its lowest 36 atoms held, in a cell of 0.97 nm² by 25 Å, with a dipole correction. Its k-mesh is 2×2 shifted for structures and 3×3 shifted for energies, which are extrapolated from a Gaussian smearing of 0.2 eV. Each energy had a search for lower electronic states. rev-vdW-DF2's also tested for a magnet, and the other methods have spin only where it found one. Wavenumbers are with the slab held still, so by the reduced mass the stretch of a bond to one of its atoms is too low, by up to about half where that atom is much the lighter. Reactants and products are each at their lowest found, and apart, from runs that aren't among those timed here. Atoms count as bonded within 1.22 times the sum of their covalent radii plus 0.1 Å, and hollows of different stacking aren't told apart.", "search": "The learned potential PET-MAD began 32 scans, and refined the lowest. Another learned potential climbed from 32 copies of the lowest tops. DFT tried 2 of the lowest paths, and a lower one may exist. Moves between sites and conformers are taken to be faster than the step. One calculator jumped between all these structures, which is the likely cause of any warning on its trajectory's energy.", "known_errors": ["Against 15 barriers of small molecules on Ru, Rh, Ir and NiAl, derived from measurements (three are those of functionals that match molecular beams, one of them RPBE), the mean absolute error was 0.41 eV (46% of the mean size) in rev-vdW-DF2, 0.50 (55%) in r²SCAN+rVV10, 0.35 (39%) in optB88-vdW and 0.16 (18%) in RPBE. On average rev-vdW-DF2 put the 7 from the gas 0.56 eV (77%) too low, the 5 splittings on the surface 0.29 eV (31%) too low and the 3 recombinations 0.28 eV (22%) too high. In rev-vdW-DF2, 29 differences between them of over 0.2 eV (0.87 on average) were 58% off, and 86% had the right sign. So rev-vdW-DF2 missed our pass mark (0.2 eV and 25%, with differences under 50% off and 85% right in sign). RPBE met it. Trends between faces are barely tested. No measured case had a halogen, a precursor or a large ligand, or was on Mo or a silicide.", "In all 26 whole reactions that were checked against tabulated enthalpies (of metal halides, carbonyls and RuO₄), all four methods put the way from the gaseous precursor to the film too far uphill, by a mean 1.6 to 1.9 eV a molecule (47% to 57% of the mean size). Their spread doesn't show this error, and how it's shared among the steps is unknown.", "A random 162 steps were searched again on PET-MAD alone, about three times as hard and from another seed. In rev-vdW-DF2 its top was over 0.1 eV lower (about 14% of a typical barrier) in 24, and that much higher in 11. Only 10 of the lower ones were converged saddles that lead to the products, and those were at most 0.5 eV lower.", "As a test of the program alone, VASP made r²SCAN+rVV10 single points on the same structures for 1099 steps of smaller fragments without spin. Its barriers differed from our DFT code's by a mean 0.004 eV (0.6% of their mean size), and by at most 0.03."], "outcome": "The top is a saddle that was converged on DFT's forces, with a negative curvature along its mode. DFT relaxations from its two sides gave the structures before and after it. Those could stop at 0.05 eV/Å, so either may be a shelf and no true minimum. It's the highest point of a path of several stages, not all of which DFT followed. The reactants are still whole on both sides of this saddle, so it only changes how they're bound. A further search went on from there towards the products, and its top lies 0.14 eV lower in rev-vdW-DF2.", "top_above_the_reactants_eV": {"rev-vdW-DF2": 1.73, "r²SCAN+rVV10": 1.77, "optB88-vdW": 1.64, "RPBE": 1.77, "range": "0.13 eV, 8% of their mean size (0.13 eV without RPBE)"}, "reaction_energy_eV": {"rev-vdW-DF2": 1.43, "r²SCAN+rVV10": 1.45, "optB88-vdW": 1.39, "RPBE": 1.41, "range": "0.06 eV, 4% of their mean size (0.06 eV without RPBE)", "signs": "agree"}, "rates": {"about": "By transition-state theory, at kT/h over the highest in free energy of the top and the two sides, with no tunnelling, diffusion or count of equivalent paths. Where two fragments meet, a constant is per site, and is to be multiplied by both coverages. The adsorbate's atoms vibrate harmonically on a rigid slab, with imaginary modes and those under 50 cm⁻¹ raised to that, which understates the entropy of what is loosely bound.", "°C": [200, 300, 400], "forward": {"rev-vdW-DF2_zero_point_change_to_the_top_eV": -0.06, "rev-vdW-DF2_prefactor_over_the_top_at_300_°C_per_s": "1.6e+13", "log10_rate_constant_per_s": {"rev-vdW-DF2": [-4.7, -1.5, 0.7], "r²SCAN+rVV10": [-5.1, -1.8, 0.5], "optB88-vdW": [-3.7, -0.7, 1.4], "RPBE": [-5.1, -1.8, 0.5], "range": [1.4, 1.1, 0.9], "range_without_RPBE": [1.4, 1.1, 0.9]}}, "backward": {"rev-vdW-DF2_zero_point_change_to_the_top_eV": -0.06, "rev-vdW-DF2_prefactor_over_the_top_at_300_°C_per_s": "5.8e+12", "log10_rate_constant_per_s": {"rev-vdW-DF2": [10.2, 10.7, 11.0], "r²SCAN+rVV10": [9.9, 10.5, 10.9], "optB88-vdW": [10.7, 11.1, 11.4], "RPBE": [9.6, 10.2, 10.6], "range": [1.1, 0.9, 0.8], "range_without_RPBE": [0.8, 0.6, 0.5]}}}, "in_rev-vdW-DF2": {"apart": {"TiCpCl*": "Ti to 2 Si and 3 Ti; C to 1 Ti; Cl to 1 Ti", "TiCl*": "Ti to 2 Si and 3 Ti; Cl to 1 Ti", "(Cp)*": "C to 1 Ti (×5)"}, "along_the_path": {"before": {"eV_against_the_top_on_the_structures_mesh": -1.34, "parting_Ti1–C8_Å": 2.36, "bonded": "Ti to 1 Si and 2 Ti; Cl to 1 Ti"}, "top": {"eV_against_the_top_on_the_structures_mesh": 0.0, "parting_Ti1–C8_Å": 2.32, "bonded": "Ti to 1 Si and 3 Ti; C to 1 Ti (×2); Cl to 1 Ti"}, "after": {"eV_against_the_top_on_the_structures_mesh": -0.31, "parting_Ti1–C8_Å": 2.44, "bonded": "Ti to 1 Si and 3 Ti; C to 1 Ti (×5); Cl to 1 Ti"}}, "at_the_top": {"bonds_to_the_slab_Å": {"Ti1–Ti(s)": [2.5, 3.14, 3.37], "Ti1–Si(s)": [2.5], "C4–Ti(s)": [2.43], "C6–Ti(s)": [2.61], "Cl12–Ti(s)": [2.54]}, "own_bonds_Å": {"C2–C4": 1.42, "C4–C6": 1.41, "Ti1–C8": 2.32, "C6–C8": 1.43, "Ti1–C10": 2.6, "C2–C10": 1.41, "C8–C10": 1.43, "Ti1–Cl12": 2.34}, "bader_charge_e": -0.1, "bader_charges_e": {"Ti1": 1.14, "C2": -0.09, "C4": -0.17, "C6": -0.13, "C8": -0.27, "C10": -0.13, "Cl12": -0.68}, "work_function_eV": {"clean": 4.59, "with_it": 3.97}, "d_band_centre_of_the_bonded_atoms_when_clean_eV": 1.03, "moment_of_the_cell_μB": 0.55, "largest_move_of_a_slab_atom_Å": 0.5, "wavenumbers_cm-1": "62i 62 69 81 89 108 137 167 202 237 261 328 575 583 679 714 758 807 817 839 855 985 993 1041 1049 1100 1233 1324 1340 1401 1410 2969 3094 3118 3132 3145", "structure_Å": "Ti1 0.00 0.00 1.49; C2 -2.95 1.95 2.50; H3 -3.15 3.02 2.43; C4 -3.90 0.91 2.31; H5 -4.97 1.04 2.14; C6 -3.24 -0.33 2.49; H7 -3.70 -1.31 2.51; C8 -1.88 -0.05 2.85; H9 -1.24 -0.80 3.35; C10 -1.72 1.37 2.88; H11 -0.82 1.92 3.16; Cl12 1.93 1.11 2.20; Ti(s) -0.10 -0.67 -0.91; Ti(s) 1.92 1.77 -0.25; Ti(s) -2.99 0.64 0.08; Si(s) -0.71 1.75 -0.14"}}, "run_times": ["a search for a fragment's poses with the learned potential PET-MAD (76 atoms): 1,137 s on 16 vCPUs (Intel Xeon).", "a search for a step's saddles with the learned potential PET-MAD, 2 runs (76 atoms): 1,028 to 1,147 s each on 16 vCPUs (Intel Xeon).", "rev-vdW-DF2 search for a saddle and its ends in our DFT code, with the learned potential PET-MAD choosing the steps, 3 runs (76 atoms): 780 to 2,635 s each on 16 vCPUs (AMD EPYC, Intel Xeon).", "rev-vdW-DF2 relaxation of a slab in our DFT code (64 atoms): 52 s on 16 vCPUs (Intel Xeon).", "rev-vdW-DF2 single point on a slab in our DFT code, with a search for lower electronic states, 3 runs (64 to 76 atoms): 60 to 246 s each on 16 vCPUs (AMD EPYC, Intel Xeon).", "r²SCAN+rVV10 single point on a slab in our DFT code, with a search for lower electronic states, 2 runs (64 to 76 atoms): 346 to 728 s each on 16 vCPUs (Intel Xeon).", "optB88-vdW single point on a slab in our DFT code, with a search for lower electronic states, 2 runs (64 to 76 atoms): 72 to 271 s each on 16 vCPUs (AMD EPYC, Intel Xeon).", "RPBE single point on a slab in our DFT code, with a search for lower electronic states, 2 runs (64 to 76 atoms): 32 to 185 s each on 16 vCPUs (AMD EPYC, Intel Xeon).", "searches for saddles and their ends with a learned potential, and not DFT (76 atoms): 29 s on one shared H100.", "rev-vdW-DF2 force constants of an adsorbate by finite differences in our DFT code, 2 runs (76 atoms): 1,290 to 2,277 s each on 16 vCPUs (Intel Xeon)."]}